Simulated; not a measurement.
{"formula": "TiS2", "space_group": "P-3m1", "property": "point defect", "of": {"defect": "N on S's site"}, "method": {"name": "r²SCAN+rVV10 supercell at one k-point, searched from several starting structures in PBEsol, corrected for its size, and set against HSE06's band edges", "program": "VASP 6.6.1, with our DFT code for the band edges and the permittivity, and pydefect 0.10.1 for the correction", "known_error": "Twenty-four acceptors' levels were 0.26 eV from measured ones on average, and mostly too deep; formation energies were 0.5 eV off for Schottky and Frenkel pairs, nearly all in halides, and a like calculation of neutral oxygen vacancies was 0.8 eV off."}, "notes": ["Charges from +1 to −1 were calculated, in a supercell of 54 atoms whose images lie 10.2 Å apart. There, at one mean-value k-point, away from Γ, VASP relaxed eight defect structures with PBEsol, and then, with r²SCAN+rVV10, the best at each charge that the defect held. A relaxation stops, often at its first step in the second functional, once it is predicted to gain under 4 meV more in the first or 8 meV in the second, and that gain is counted. One that runs out of steps may have up to 50 meV left. The size correction (after Kumagai and Oba) uses a static permittivity of 9 to 163 by axis.", "N₂ is taken as no richer than at 1000 K and 1 bar, and all else is at 0 K.", "Only the nearest neighbours are listed, so longer bonds may be left out."], "caution": "Some of these results are doubtful; see the notes after them.", "structure": {"cell": {"a": 3.411, "c": 5.74}, "sites": [["Ti", "1a", 0, 0, 0], ["S", "2d", "1/3", "2/3", 0.2448]], "relaxed_in": "r²SCAN+rVV10", "starting_structure": "a measured one from the Crystallography Open Database"}, "values": {"host_band_gap_eV": 0.62, "stable_charges": [0, -1], "transition_levels": [{"charges": "0/-1", "above_valence_band_eV": 0.0, "below_conduction_band_eV": 0.62, "kind": "shallow acceptor"}], "formation_energy_with_fermi_level_at_valence_band_top_eV": {"0": 1.41, "-1": 1.41}, "formation_energy_with_fermi_level_in_mid_gap_eV": 1.1, "growth_for_these_energies": {"favours_the_defect": "most", "chemical_potentials_from_elements_at_0_K_eV": {"N": -1.03, "S": -0.72}, "in_equilibrium_with": ["N₂ gas at 1000 K and 1 bar", "solid Ti₁₃S₂₄ from the Materials Project"]}}, "ground_state": {"method": "r²SCAN+rVV10", "program": "our DFT code", "energy_above_hull_meV_per_atom": 0, "magnetic_order": "none"}, "notes_on_the_results": {"notes": ["Aligned by the mean electrostatic potential, HSE06's valence-band top lies 0.19 eV below r²SCAN+rVV10's, and its conduction-band bottom 0.31 eV above r²SCAN+rVV10's, whose gap is 0.12 eV with the supercell's settings. Unless it is said below, a deep level stays put while those edges move, so its depth changes by that edge's shift.", "The level (0/−1) is shallow: no deeper state of its hole was found by a search that began in PBEsol, and a hydrogen-like model with a calculated band mass of 0.27 free-electron masses binds it by under 0.01 eV.", "At a charge of −1, it has 3 Ti at 1.92 Å, where S had 3 Ti at 2.42 Å, and lies 0.6 Å off the site.", "With the Fermi level at the valence-band top, the formation energy is 3.05 eV at a charge of +1. By these runs that charge is never stable, and in a larger cell the defect may not keep it.", "The remaining notes are on the crystal's structure and ground state.", "In r²SCAN+rVV10, a gap as narrow as this crystal's is often half the real one, or less."]}, "run_times": {"this_property": ["Our DFT code, r²SCAN single point, 2 runs (3 atoms): 4 s (196 k-points) and 5 s (847 k-points) on 4 vCPUs (AMD EPYC).", "Our DFT code, r²SCAN single point with band energies, 4 runs (3 atoms): from 4 s (450 k-points, bands at 6 k-points) to 6 s (450 k-points, bands at 232 k-points) on 4 vCPUs (AMD EPYC), summing to 20 s.", "Our DFT code, HSE06 single point with band energies (3 atoms, 288 k-points, bands at 3 k-points): 19 s on 16 vCPUs (AMD EPYC).", "Our DFT code, HSE06 single point (3 atoms, 288 k-points): 8 s on 16 vCPUs (AMD EPYC).", "Our DFT code, r²SCAN DFPT Γ-point phonons, permittivity and Born charges with their ground state (3 atoms, 847 k-points, 1,372-point k-mesh for the density and further k-points of its own for the field's response): 27 s on 16 vCPUs (AMD EPYC).", "pydefect, finite-size charge corrections, 7 runs: 2 to 3 s each on 4 vCPUs (AMD EPYC), summing to 19 s.", "Its runs, timed or not, include those on the perfect crystal, and any on an element, but not those behind its hull of competing phases."]}}